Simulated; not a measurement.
{"material": "amorphous W₇₆Mo₂₄", "nominal_atomic_percent": {"Mo": 24.0, "W": 76.0}, "how_its_cells_were_made": "The learned potential PET-MAD-S 1.6 cooled 6 melts of about 100 atoms (starting temperature 3000 to 3200 K) at 23 to 76 K/ps, with its pressure corrected to DFT's, to 45% of their starting temperature, and then to 300 K in a few ps. VASP, in r²SCAN at one k-point, without spin, then relaxed each glass's atoms and volume at 0 K. So fast a quench leaves more disorder than a real glass has, and the composition may really crystallise or unmix.", "cell": "Number 3 of 4. One cell's values scatter about the glass's.", "atoms_in_the_cell": {"Mo": 24, "W": 76}, "structure": {"method": "A learned potential's quench, relaxed in r²SCAN by VASP.", "cubic_cell_side_angstrom": 11.79, "positions_angstrom": {"Mo": [[7.32, 11.63, 4.94], [2.49, 5.69, 3.21], [8.53, 2.98, 0.93], [8.06, 11.21, 9.34], [8.63, 4.93, 10.71], [5.4, 0.76, 9.34], [8.12, 4.15, 4.06], [11.43, 7.96, 8.93], [0.3, 11.41, 11.77], [3.43, 3.81, 5.39], [5.89, 4.08, 8.9], [6.75, 8.47, 0.94], [9.84, 4.97, 1.76], [7.31, 0.95, 11.78], [0.5, 1.19, 2.72], [9.41, 7.52, 1.19], [2.69, 0.52, 8.21], [7.78, 7.13, 3.38], [4.49, 7.66, 3.64], [10.1, 1.49, 8.11], [6.86, 11.16, 1.82], [3.91, 6.29, 5.79], [7.9, 2.41, 9.77], [2.45, 11.57, 2.09]], "W": [[1.37, 10.04, 9.24], [9.81, 5.92, 8.47], [8.39, 3.89, 7.6], [3.17, 2.55, 2.99], [10.8, 8.4, 4.0], [10.36, 2.68, 3.42], [3.05, 11.33, 10.95], [0.56, 5.42, 8.35], [1.65, 7.99, 4.63], [1.33, 2.78, 7.55], [11.74, 1.03, 5.95], [6.05, 4.64, 6.4], [8.72, 6.12, 5.77], [5.95, 3.45, 11.34], [11.22, 5.81, 11.15], [2.73, 1.12, 5.18], [1.49, 4.09, 10.56], [0.88, 10.62, 4.21], [7.09, 5.39, 1.55], [6.55, 8.71, 9.48], [4.08, 8.35, 11.05], [4.6, 6.72, 1.29], [2.17, 10.41, 6.54], [11.43, 9.83, 6.64], [10.57, 10.5, 9.39], [6.1, 9.62, 4.04], [6.46, 7.4, 5.91], [8.93, 8.58, 7.83], [4.02, 5.36, 10.62], [5.26, 5.03, 3.52], [9.09, 10.16, 0.09], [1.37, 5.45, 5.84], [10.71, 3.92, 6.32], [4.01, 9.8, 8.75], [0.84, 4.19, 1.82], [7.31, 6.41, 8.36], [6.41, 6.41, 10.93], [4.75, 11.58, 6.29], [0.09, 7.04, 2.04], [4.7, 6.93, 8.47], [4.34, 8.79, 6.25], [4.37, 2.36, 7.33], [3.16, 4.81, 8.07], [3.66, 4.03, 1.0], [1.94, 7.74, 7.3], [5.88, 10.62, 11.05], [3.41, 10.15, 4.11], [5.91, 2.84, 2.16], [6.66, 10.1, 7.16], [5.82, 2.4, 4.89], [7.08, 1.32, 7.37], [2.07, 7.14, 9.77], [10.15, 11.48, 4.26], [9.87, 0.99, 10.76], [8.88, 1.95, 5.58], [10.73, 3.48, 9.46], [11.7, 8.59, 11.44], [1.98, 1.93, 0.46], [11.04, 5.5, 4.07], [9.85, 0.41, 1.58], [9.26, 11.27, 6.89], [8.71, 9.73, 2.79], [4.95, 0.42, 3.42], [4.44, 9.93, 1.52], [9.0, 7.99, 10.38], [2.27, 8.58, 1.93], [0.74, 1.25, 9.83], [0.96, 3.23, 4.51], [7.92, 1.46, 3.04], [4.59, 1.07, 0.59], [8.65, 9.09, 5.34], [2.02, 6.35, 0.41], [11.2, 2.7, 0.37], [3.49, 2.47, 10.0], [11.11, 7.15, 6.36], [11.44, 9.96, 1.96]]}}, "density": {"method": "The volume that VASP's r²SCAN gave after the learned potential's quench.", "known_error": "Against 31 measured amorphous metals it was 3% high on average, and its root-mean-square error in a change was 9%.", "g_per_cm3": 16.5}, "resistivity": {"method": "Calculated by the Kubo–Greenwood formula, in r²SCAN without spin, by our plane-wave PAW DFT code, at 500 eV on a shifted 3×3×3 mesh. The formula's delta function is broadened to a half-width of 0.1 eV at 1/e of its height. The conductivity is averaged over the axes. The structure is VASP's relaxed one, with no thermal motion, so the temperature enters only by the Fermi function. Spin–orbit coupling, localisation beyond the cell, and a real sample's impurities, voids and surfaces are left out.", "known_error": "It narrowly missed our bar on 93 measured amorphous metals with under 40% of Mn, Fe and Co. It was about 10% low on average, and the root-mean-square error of the logarithm was 26% (32% among films), against 53% for one constant. By a split made afterwards, the 71 that are based on transition metals give 21% against 28%, with 83% of clearly different pairs in the right order, where our bar is 85%. All ten that measure over 300 µΩ cm came out at 0.4 to 0.7 of that. Only one of the 93 held nitrogen, and none was a boride or phosphide of an early transition metal.", "cautions": ["Some of these results are doubtful; see the notes after them."], "at_300_k_microohm_cm": 120.0, "at_other_broadenings_microohm_cm": {"0.05 eV": 122.0, "0.2 eV": 114.0, "0.4 eV": 113.0}, "notes_on_the_results": {"cautions": ["In this cell, Bragg reflections are stronger than in most of our glasses, and such partial order can lower the resistivity.", "Among the checked alloys that were calculated at 100 to 200 µΩ cm, one constant did as well as this method (22%), so a small difference from another such alloy may not be real."]}}, "density_of_states": {"method": "Our sums over the same levels, in r²SCAN without spin, by our plane-wave PAW DFT code, each broadened by exp(−x²/s²) with s = 0.15 eV, and counting both spins.", "known_error": "It wasn't checked against measurements. A measured Sommerfeld coefficient is larger than the bare one, by the electrons' coupling to vibrations and spins.", "at_the_fermi_level_per_ev_and_atom": 0.71}, "run_times": ["r²SCAN ground state and Kubo–Greenwood sums in our DFT code (100 atoms): 311 s on 16 vCPUs (AMD EPYC)."]}